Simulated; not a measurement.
{"material": "amorphous Al₅₉Sr₃₁Si₁₀ oxide", "nominal_atomic_percent": {"Al": 24.63, "O": 58.25, "Si": 4.18, "Sr": 12.94}, "how_its_cells_were_made": "The learned potential PET-MAD-S 1.6 cooled 6 melts of about 97 atoms (starting temperature 3600 to 4000 K) at 79 to 87 K/ps, with its pressure corrected to DFT's, to 45% of their starting temperature, and then to 300 K in a few ps. VASP, in r²SCAN+rVV10 without spin, then relaxed each glass's atoms and volume at 0 K. Springs kept the hot anions from pairing. So fast a quench leaves more disorder than a real glass has, and the composition may really crystallise or unmix.", "cell": "Number 1 of 6. One cell's values scatter about the glass's.", "atoms_in_the_cell": {"Al": 24, "O": 57, "Si": 4, "Sr": 13}, "structure": {"method": "A learned potential's quench, last relaxed in r²SCAN+rVV10 by our DFT code.", "cubic_cell_side_angstrom": 11.126, "positions_angstrom": {"Al": [[10.27, 8.08, 4.56], [3.21, 10.51, 4.14], [0.71, 5.53, 4.33], [11.12, 3.93, 1.73], [6.89, 1.16, 6.14], [1.66, 11.07, 8.84], [6.27, 5.34, 2.43], [0.88, 9.34, 2.52], [5.24, 4.71, 10.34], [10.38, 1.16, 6.54], [5.35, 1.9, 0.3], [8.08, 3.21, 4.15], [4.5, 10.07, 9.9], [4.15, 11.03, 6.98], [8.24, 2.82, 1.66], [7.72, 5.4, 8.23], [1.89, 5.36, 10.21], [7.07, 2.49, 9.07], [5.96, 3.83, 6.35], [6.08, 9.96, 3.93], [3.83, 5.46, 4.88], [2.33, 8.34, 5.49], [11.06, 9.47, 7.14], [0.91, 1.25, 3.41]], "O": [[4.85, 0.31, 10.94], [3.59, 9.85, 5.74], [1.3, 9.81, 10.03], [7.46, 4.09, 2.72], [3.5, 4.76, 10.47], [1.41, 4.58, 8.75], [10.46, 8.73, 2.95], [5.9, 10.99, 6.96], [0.62, 11.05, 2.31], [7.78, 0.99, 9.56], [3.43, 1.44, 6.76], [0.35, 4.72, 5.85], [3.62, 8.9, 10.89], [0.95, 4.8, 0.47], [10.91, 5.24, 2.89], [10.56, 2.76, 7.23], [2.05, 9.2, 3.86], [4.1, 2.44, 1.36], [6.25, 8.32, 4.67], [4.63, 10.48, 3.15], [6.89, 1.82, 1.13], [7.45, 9.41, 2.82], [6.8, 5.3, 6.71], [6.76, 0.29, 4.54], [10.07, 8.66, 8.36], [10.12, 9.42, 5.68], [2.61, 1.02, 3.89], [0.63, 7.19, 4.92], [4.95, 5.23, 3.54], [10.17, 6.46, 9.92], [5.89, 5.76, 9.15], [7.05, 6.91, 2.36], [3.49, 7.0, 5.65], [8.71, 8.56, 10.71], [2.34, 4.91, 4.12], [6.63, 2.78, 5.05], [6.02, 9.33, 9.51], [1.01, 2.67, 2.39], [9.65, 3.45, 0.87], [3.43, 10.54, 8.55], [6.39, 2.47, 7.43], [1.45, 8.68, 6.96], [9.12, 3.9, 5.25], [5.54, 2.95, 10.01], [0.03, 1.24, 4.93], [1.74, 1.47, 9.66], [8.82, 2.01, 3.11], [1.85, 7.12, 10.0], [4.26, 4.21, 6.08], [8.71, 7.35, 4.36], [8.66, 0.79, 6.41], [1.35, 8.41, 1.11], [7.97, 3.96, 9.25], [5.69, 5.2, 0.81], [9.51, 5.19, 7.55], [7.95, 7.18, 8.61], [0.25, 0.03, 7.6]], "Si": [[2.03, 8.55, 10.75], [7.43, 7.9, 3.58], [9.28, 7.7, 9.43], [10.08, 4.14, 6.47]], "Sr": [[3.3, 2.94, 8.65], [2.02, 2.86, 5.64], [3.16, 4.56, 1.8], [10.38, 3.66, 9.63], [9.18, 10.95, 3.94], [7.41, 10.66, 0.29], [5.56, 7.38, 7.06], [2.34, 0.86, 0.73], [10.31, 6.95, 1.17], [5.06, 1.83, 3.44], [6.42, 7.42, 10.85], [0.56, 6.52, 7.73], [7.86, 10.18, 8.14]]}}, "density": {"method": "The volume that VASP's r²SCAN+rVV10 gave after the learned potential's quench.", "known_error": "It was 4% from the measured density (root mean square) in 45 oxide glasses and dense films.", "g_per_cm3": 3.39}, "thermal_conductivity": {"method": "Calculated by the harmonic theory of Allen and Feldman, in r²SCAN+rVV10 without spin, by our plane-wave PAW DFT code. That relaxed the cell's atoms again at its volume, to 0.003 eV/Å, and found its force constants by perturbation theory, at 500 eV and Γ. They were interpolated to 4×4×4 wavevectors, with the long-ranged forces of the Born charges. A mode's diffusivity sums its couplings to the others by the heat flux, and we gave that sum's delta function a Gaussian's standard deviation of 1.3 meV, which is four spacings of the lower half of the modes. The modes have Bose–Einstein statistics, and the structure is frozen at every temperature. Anharmonicity, the long free paths of sound waves, any electrons' heat and a film's interfaces are left out.", "known_error": "It usually reads low, and it failed its check on films. For about 55 bulk oxide glasses at room temperature, it gave a median 0.8 of the measured value, and 0.65 to 1.1 for eight in ten. About a quarter of those were measured as diffusivities, which we multiplied by our own heat capacities. For 19 oxide and nitride films the median was 0.8 too, but that range was 0.5 to 1.6, and it predicted the changes between one laboratory's films no better than assuming none. In–Zn and In–Ga–Zn oxides read 0.45 to 0.75, and no oxide of Hf or Zr could be checked. Other temperatures are nearly unchecked, and the cold values can be much lower still, as Si₃N₄'s was at 100 K.", "at_300_k_w_per_m_k": 0.857, "along_x_y_and_z_at_300_k_w_per_m_k": [0.886, 0.879, 0.806], "by_temperature_w_per_m_k": {"100 K": 0.423, "150 K": 0.597, "200 K": 0.716, "250 K": 0.798, "300 K": 0.857, "400 K": 0.931, "500 K": 0.973, "600 K": 0.999}}, "dielectric_response": {"method": "Perturbation theory in r²SCAN+rVV10 by our DFT code, on a shifted 2×2×2 mesh, with the ions' part from the harmonic modes at Γ. One soft mode can dominate that part in a cell.", "known_error": "These weren't themselves checked against measurements. In 356 oxide cells both constants were a median 2% above those of a method in VASP, whose static constant erred by about 25% against measured oxides. That one was 1.6 to 1.8 times too high for five of nine films with much La or Zr, and only 0.4 to 0.6 of the four highest measured constants, those of Nb₂O₅, SrTa₂O₆, LaLuO₃ and a bismuth borate.", "electronic_dielectric_constant": 2.71, "static_dielectric_constant": 8.89, "mean_born_charges_e": {"Al": 2.56, "O": -1.83, "Si": 2.98, "Sr": 2.39}}, "run_times": ["r²SCAN+rVV10 relaxation, perturbation theory with a field and Allen–Feldman sums in our DFT code (98 atoms): 516 s on 16 vCPUs (AMD EPYC)."]}